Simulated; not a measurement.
{"material": "amorphous SiO₂/largely crystalline HfO₂ with an oxide layer of 75% Ba and 25% B", "family": "dipole layers between amorphous silica and largely crystalline hafnia", "design": {"dopant": "B", "codopant": "Ba", "share": 75}, "added_cations_1e14_per_cm2": {"B": 1.81, "Ba": 5.44}, "method": "Learned potentials made this structure. NEP89 quenched the two films, and PET-MAD relaxed them, and then, with every mass set to 25 u, melted the middle of the stack at 5000 K, held it at 3200 K for 4.5 ps, cooled it to 1400 K in 9 ps and then to 100 K, and relaxed it. r²SCAN at 500 eV (PAW, Γ point, dipole correction) then relaxed it for up to 12 steps, towards 0.12 eV/Å. Atoms tagged 0 stayed where the potentials put them, and those tagged 2 moved as one body. The undoped stacks' and crystalline oxides' values were calculated beforehand in the DFT code, with the same PAW files. A threshold shift is the vacuum step of a blank, which is the same stack with a layer of HfO₂, less this stack's.", "check_against_measurements": "This method missed its check: for six elements, differences between mean shifts were 0.32 V off, where 0.25 was allowed and predicting no change gives 0.44. That supports a large change's direction, and not its size. The other quantities are unchecked. No measured shift was compared for B. No measured shift was compared for Ba.", "limits": "There is no silicon channel, gate metal or fixed charge, and the layer was put at the interface by hand. The potentials have no explicit long-range electrostatics. PET-MAD's energies favour large dipoles more than r²SCAN's do, so it probably exaggerates differences between layers. The slab's free faces can set its gap. The melt's height is fixed by an assumed volume for each oxide, which the added thickness mostly repeats.", "note": "This is one small glass. Its step scatters from glass to glass by 0.6 to 1.2 V, depending on the layer, so only the mean of many is a prediction. A state's shares are as the DFT code divides it among the atoms, and another division would give other shares.", "zero_of_the_shifts": "The blank only adds HfO₂ to HfO₂, which should shift nothing, yet its vacuum step lies 0.26 ± 0.05 V from that of the stack with no layer, for an unknown cause. So the zero of these shifts is unsure by about that much, and those from the blank were mostly more negative than the measured ones.", "threshold_shift_of_all_cells_V": {"mean": -1.201, "standard_error": 0.093, "cells": 127, "mean_from_the_stack_with_no_layer": -0.94}, "r2SCAN": {"vacuum_step_hafnia_less_silica_eV": 1.022, "slab_gap_eV": 3.346, "highest_filled_state_shares": {"O": 0.9, "Si": 0.0, "Hf": 0.03, "Ba": 0.06, "B": 0.0}, "lowest_empty_state_shares": {"O": 0.7, "Si": 0.25, "Hf": 0.0, "Ba": 0.04, "B": 0.01}, "threshold_shift_V": -2.038, "largest_force_left_eV_per_angstrom": 0.106, "dopants": {"B": {"effective_coordination_number": 2.96, "oxygen_bond_angstrom": 1.362, "share_of_its_oxygens_on_Si": 0.83, "share_of_its_oxygens_on_Hf": 0.17}, "Ba": {"effective_coordination_number": 5.25, "oxygen_bond_angstrom": 2.676, "share_of_its_oxygens_on_Si": 0.44, "share_of_its_oxygens_on_Hf": 0.78}}, "Si_O_Si_bridges": 40, "oxygens_on_one_Si": 16, "O_O_bonds": 0}, "structure_from_the_learned_potentials": {"cell_angstrom": [10.5, 10.5, 30.0], "elements": "O Si O O O Si Si Si Si O O Si O O O O Si O O O O O O Si O Si O O O O O Si O O O O Si O O Si O O Si O Si Si O O O Si Si Si Si O Si Si O Si O O O Si Si O O O O O O O O O O Hf O O O Hf Hf Hf O O O Hf O O O O Hf Hf Hf Hf O Hf Hf O O O O O Hf Hf O O O Hf Hf Hf O O O O O O O Hf O O O O O O O Hf O O Hf Hf Hf O O Hf O O O O Hf O O O O O O Hf O Ba B Ba O O O Ba O Ba O O O O Ba B Ba", "tags": "10011101111111000001100011010111011110101011100001010001110100000111000122221112212121111111212211222121222122221112111221121212211122112211221211111111111111111", "positions_angstrom": [[2.663, 4.25, 13.591], [4.524, 10.298, 6.121], [1.972, 4.996, 6.667], [3.076, 10.293, 10.13], [2.054, 5.092, 10.901], [3.321, 0.347, 17.145], [3.104, 3.962, 7.237], [9.841, 6.827, 12.366], [5.767, 9.232, 11.488], [1.176, 8.515, 10.456], [8.436, 6.35, 13.053], [1.809, 9.888, 11.138], [7.129, 1.469, 12.869], [7.379, 2.826, 10.505], [4.598, 0.019, 7.759], [3.506, 0.895, 5.457], [0.924, 6.164, 7.132], [7.426, 4.479, 6.514], [9.435, 8.549, 8.831], [9.972, 8.375, 12.785], [5.475, 9.266, 9.883], [1.912, 10.171, 7.062], [0.801, 6.593, 8.701], [9.848, 1.529, 6.465], [0.085, 9.115, 14.97], [7.375, 5.283, 12.48], [3.828, 8.836, 5.896], [9.45, 1.816, 11.736], [4.62, 3.964, 6.57], [3.347, 6.608, 12.757], [4.628, 5.812, 10.615], [0.064, 7.668, 9.679], [3.237, 8.404, 8.415], [3.767, 1.91, 13.728], [5.849, 5.428, 12.996], [0.516, 5.821, 12.822], [3.085, 2.932, 12.634], [7.57, 10.186, 7.714], [8.078, 3.845, 12.814], [2.565, 8.672, 6.941], [9.038, 10.342, 13.749], [9.697, 3.078, 6.872], [7.959, 2.472, 11.97], [4.911, 10.263, 12.339], [4.801, 6.38, 12.126], [2.15, 1.126, 6.34], [9.974, 0.565, 7.778], [9.91, 5.659, 6.748], [6.497, 2.114, 7.101], [3.481, 4.707, 10.35], [7.138, 0.727, 6.53], [7.473, 10.423, 13.236], [8.919, 4.444, 7.22], [8.658, 4.427, 8.838], [4.135, 9.626, 9.044], [7.308, 4.259, 9.752], [1.659, 2.378, 12.191], [2.093, 5.748, 13.355], [6.092, 4.233, 8.716], [2.016, 9.81, 12.715], [2.488, 2.455, 7.236], [8.942, 10.105, 8.596], [6.124, 3.7, 7.173], [1.508, 7.546, 6.458], [8.492, 1.073, 5.686], [7.323, 5.408, 10.855], [7.331, 9.53, 11.895], [9.737, 6.773, 10.753], [3.309, 4.565, 8.702], [6.03, 0.002, 5.585], [0.724, 1.404, 5.608], [3.955, 3.391, 11.283], [3.495, 2.762, 22.725], [5.245, 3.879, 23.006], [10.499, 5.289, 22.524], [5.239, 5.25, 24.475], [8.491, 6.512, 20.386], [6.886, 0.049, 20.413], [6.919, 5.169, 20.376], [6.998, 1.296, 24.115], [6.996, 0.039, 22.534], [1.924, 1.442, 20.423], [1.744, 10.5, 24.487], [4.527, 0.048, 14.282], [6.993, 8.013, 22.716], [5.234, 4.064, 20.935], [5.298, 1.231, 19.852], [0.248, 6.95, 19.276], [1.717, 8.318, 19.003], [3.578, 0.315, 20.418], [10.331, 5.333, 20.44], [1.604, 3.095, 18.412], [3.484, 5.29, 22.524], [8.784, 2.768, 18.941], [8.749, 3.878, 23.009], [8.742, 5.253, 24.476], [3.976, 8.742, 14.803], [2.283, 0.008, 15.943], [8.751, 0.0, 24.485], [5.246, 0.001, 24.489], [5.243, 9.131, 23.016], [3.646, 5.286, 20.284], [3.492, 0.038, 22.532], [5.178, 9.413, 20.931], [10.498, 2.763, 22.726], [3.489, 6.541, 24.109], [1.746, 3.88, 23.012], [0.074, 0.402, 20.343], [10.497, 0.04, 22.528], [10.492, 8.014, 22.719], [5.249, 2.443, 24.535], [1.738, 7.693, 24.539], [8.802, 3.993, 20.904], [10.422, 9.518, 18.846], [7.199, 9.364, 18.85], [3.497, 1.294, 24.115], [7.862, 1.862, 17.5], [10.29, 4.283, 18.736], [6.555, 10.117, 14.514], [1.748, 2.443, 24.543], [5.244, 7.69, 24.537], [1.759, 9.412, 20.801], [3.288, 9.82, 18.482], [6.991, 6.543, 24.105], [0.06, 1.707, 18.739], [6.988, 5.289, 22.52], [2.073, 8.493, 15.171], [8.744, 9.131, 23.012], [10.498, 1.292, 24.116], [8.778, 0.34, 10.035], [3.025, 7.079, 19.696], [8.89, 8.105, 19.236], [7.0, 2.764, 22.722], [8.739, 7.693, 24.536], [8.553, 7.574, 17.39], [1.68, 4.454, 20.789], [1.742, 9.131, 23.013], [3.491, 8.014, 22.725], [4.779, 0.407, 16.426], [3.268, 4.301, 18.63], [1.742, 5.251, 24.486], [8.747, 2.444, 24.542], [8.778, 9.364, 20.944], [10.492, 6.545, 24.109], [1.824, 6.53, 14.758], [5.409, 2.856, 17.679], [9.906, 9.238, 13.827], [0.598, 3.383, 10.164], [5.473, 6.26, 19.645], [1.925, 7.911, 17.034], [8.567, 1.314, 20.332], [8.421, 10.144, 16.594], [0.569, 0.442, 10.685], [0.947, 1.836, 14.614], [7.311, 4.193, 18.723], [5.598, 7.742, 12.022], [1.122, 3.45, 16.585], [3.025, 1.743, 17.848], [10.448, 5.886, 16.605], [9.782, 0.775, 10.855], [5.218, 7.944, 17.919]]}, "structure_after_r2SCAN": {"cell_angstrom": [10.5, 10.5, 30.0], "elements": "O Si O O O Si Si Si Si O O Si O O O O Si O O O O O O Si O Si O O O O O Si O O O O Si O O Si O O Si O Si Si O O O Si Si Si Si O Si Si O Si O O O Si Si O O O O O O O O O O Hf O O O Hf Hf Hf O O O Hf O O O O Hf Hf Hf Hf O Hf Hf O O O O O Hf Hf O O O Hf Hf Hf O O O O O O O Hf O O O O O O O Hf O O Hf Hf Hf O O Hf O O O O Hf O O O O O O Hf O Ba B Ba O O O Ba O Ba O O O O Ba B Ba", "tags": "10011101111111000001100011010111011110101011100001010001110100000111000122221112212121111111212211222121222122221112111221121212211122112211221211111111111111111", "positions_angstrom": [[2.684, 4.396, 13.572], [4.524, 10.298, 6.121], [1.972, 4.996, 6.667], [3.06, 10.31, 10.1], [2.048, 5.231, 10.848], [3.267, 0.911, 16.786], [3.104, 3.962, 7.237], [9.83, 6.872, 12.396], [5.754, 9.309, 11.481], [1.177, 8.53, 10.41], [8.401, 6.415, 13.044], [1.822, 9.869, 11.122], [7.14, 1.53, 12.838], [7.35, 2.856, 10.497], [4.598, 0.019, 7.759], [3.506, 0.895, 5.457], [0.924, 6.164, 7.132], [7.426, 4.479, 6.514], [9.435, 8.549, 8.831], [10.01, 8.385, 12.882], [5.464, 9.265, 9.873], [1.912, 10.171, 7.062], [0.801, 6.593, 8.701], [9.848, 1.529, 6.465], [0.126, 9.405, 14.937], [7.358, 5.342, 12.453], [3.828, 8.836, 5.896], [9.463, 1.91, 11.678], [4.62, 3.964, 6.57], [3.345, 6.704, 12.685], [4.629, 5.967, 10.545], [0.057, 7.666, 9.679], [3.237, 8.404, 8.415], [3.983, 2.164, 13.619], [5.823, 5.482, 12.943], [0.489, 5.828, 12.826], [3.151, 3.09, 12.602], [7.57, 10.186, 7.714], [8.069, 3.91, 12.787], [2.565, 8.672, 6.941], [9.045, 10.438, 13.601], [9.697, 3.078, 6.872], [7.968, 2.531, 11.95], [4.908, 10.378, 12.282], [4.804, 6.479, 12.081], [2.15, 1.126, 6.34], [9.974, 0.565, 7.778], [9.91, 5.659, 6.748], [6.497, 2.114, 7.101], [3.484, 4.848, 10.319], [7.138, 0.727, 6.53], [7.467, 10.476, 13.191], [8.919, 4.444, 7.22], [8.658, 4.427, 8.838], [4.135, 9.626, 9.044], [7.305, 4.281, 9.746], [1.741, 2.478, 12.185], [2.084, 5.885, 13.336], [6.092, 4.233, 8.716], [2.085, 9.657, 12.68], [2.488, 2.455, 7.236], [8.942, 10.105, 8.596], [6.124, 3.7, 7.173], [1.508, 7.546, 6.458], [8.492, 1.073, 5.686], [7.322, 5.453, 10.824], [7.322, 9.598, 11.843], [9.727, 6.824, 10.781], [3.309, 4.565, 8.702], [6.03, 0.002, 5.585], [0.724, 1.404, 5.608], [3.981, 3.559, 11.235], [3.308, 3.506, 22.368], [5.059, 4.623, 22.649], [10.312, 6.033, 22.167], [5.052, 5.994, 24.118], [8.295, 7.216, 20.055], [6.679, 0.789, 20.054], [6.709, 5.887, 20.011], [6.811, 2.04, 23.759], [6.809, 0.783, 22.177], [1.786, 2.187, 19.843], [1.558, 11.244, 24.131], [4.574, 0.284, 14.251], [6.806, 8.757, 22.36], [5.068, 4.764, 20.587], [5.079, 1.932, 19.425], [0.041, 7.635, 18.913], [1.58, 8.957, 18.667], [3.404, 0.988, 20.082], [10.143, 6.028, 20.105], [1.439, 3.718, 18.144], [3.297, 6.034, 22.168], [8.594, 3.498, 18.552], [8.562, 4.622, 22.652], [8.555, 5.996, 24.119], [4.126, 8.917, 14.77], [2.537, 0.364, 15.411], [8.564, 0.744, 24.129], [5.059, 0.745, 24.132], [5.056, 9.875, 22.659], [3.465, 5.934, 19.941], [3.306, 0.782, 22.175], [5.003, 10.148, 20.573], [10.311, 3.507, 22.37], [3.302, 7.285, 23.753], [1.559, 4.624, 22.656], [-0.127, 1.072, 19.94], [10.31, 0.784, 22.171], [10.305, 8.758, 22.363], [5.062, 3.187, 24.179], [1.551, 8.437, 24.182], [8.606, 4.712, 20.536], [10.262, 10.174, 18.463], [7.064, 10.125, 18.507], [3.31, 2.037, 23.759], [7.737, 2.679, 17.012], [10.149, 4.928, 18.431], [6.581, 10.218, 14.492], [1.562, 3.186, 24.186], [5.057, 8.434, 24.181], [1.572, 10.172, 20.43], [3.112, 10.501, 18.153], [6.804, 7.287, 23.748], [-0.18, 2.325, 18.287], [6.802, 6.033, 22.163], [2.162, 8.791, 14.835], [8.557, 9.875, 22.655], [10.311, 2.036, 23.759], [8.828, 0.349, 10.034], [2.761, 7.725, 19.511], [8.704, 8.793, 18.922], [6.813, 3.508, 22.365], [8.552, 8.437, 24.18], [8.264, 8.242, 17.101], [1.488, 5.105, 20.435], [1.555, 9.875, 22.656], [3.304, 8.758, 22.369], [4.822, 0.906, 16.288], [3.124, 4.854, 18.316], [1.556, 5.995, 24.13], [8.56, 3.187, 24.186], [8.634, 10.108, 20.572], [10.305, 7.289, 23.753], [1.828, 6.803, 14.635], [5.237, 3.559, 17.236], [9.924, 9.384, 13.818], [0.689, 3.404, 10.17], [5.246, 6.929, 19.229], [1.914, 8.44, 16.761], [8.353, 2.034, 19.912], [8.491, 10.915, 16.423], [0.593, 0.458, 10.791], [0.957, 2.404, 14.759], [7.108, 4.906, 18.354], [5.614, 7.828, 12.053], [0.902, 4.208, 16.312], [2.692, 2.366, 17.079], [10.228, 6.567, 16.356], [9.801, 0.811, 10.876], [5.283, 8.601, 17.381]]}, "run_times": ["melt and quench of 2 cells with the learned potential PET-MAD, 64 runs (161 atoms): 2,412 to 5,776 s each on 4 vCPUs (AMD EPYC, Intel Xeon).", "r²SCAN relaxation, 127 runs (161 atoms): 145 to 1,361 s each on 16 vCPUs (AMD EPYC, Intel Xeon).", "HSE06 single point, 4 runs (161 atoms): 415 to 1,049 s each on 16 vCPUs (AMD EPYC, Intel Xeon)."]}